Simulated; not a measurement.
{"material": "amorphous In₆₅W₁₈Ge₁₁Si₆ oxide", "nominal_atomic_percent": {"Ge": 3.85, "In": 22.77, "O": 64.97, "Si": 2.1, "W": 6.3}, "how_its_cells_were_made": "The learned potential PET-MAD-S 1.6 cooled 6 melts of about 98 atoms (starting temperature 3000 to 3600 K) at 66 to 78 K/ps, with its pressure corrected to DFT's, to 45% of their starting temperature, and then to 300 K in a few ps. VASP, in r²SCAN+rVV10 without spin, then relaxed each glass's atoms and volume at 0 K. Springs kept the hot anions from pairing. So fast a quench leaves more disorder than a real glass has, and the composition may really crystallise or unmix.", "cell": "Number 4 of 6. One cell's values scatter about the glass's.", "atoms_in_the_cell": {"Ge": 3, "In": 24, "O": 67, "Si": 2, "W": 7}, "structure": {"method": "A learned potential's quench, last relaxed in r²SCAN+rVV10 by our DFT code.", "cubic_cell_side_angstrom": 11.033, "positions_angstrom": {"Ge": [[7.17, 3.47, 2.24], [4.31, 2.73, 1.3], [0.04, 4.76, 2.31]], "In": [[8.71, 9.78, 6.1], [9.45, 9.56, 2.96], [4.38, 7.02, 9.25], [0.99, 7.86, 3.93], [3.85, 1.2, 7.19], [4.08, 10.74, 10.74], [9.88, 9.3, 9.25], [5.04, 5.64, 4.18], [2.61, 5.84, 1.35], [6.11, 10.11, 7.93], [5.95, 2.1, 4.76], [10.7, 7.22, 6.66], [10.97, 6.0, 9.93], [2.87, 3.96, 9.68], [5.6, 3.98, 7.42], [8.26, 4.51, 4.97], [2.5, 5.05, 6.67], [4.19, 8.43, 2.29], [1.41, 2.14, 1.26], [0.43, 1.19, 9.34], [8.09, 1.85, 7.93], [10.53, 3.82, 7.17], [3.39, 0.04, 3.78], [2.25, 2.96, 4.35]], "O": [[6.52, 9.51, 5.96], [3.86, 1.8, 5.17], [4.89, 1.34, 0.49], [6.9, 7.25, 1.04], [1.5, 0.64, 4.7], [1.68, 1.19, 7.38], [2.89, 3.76, 1.0], [4.22, 5.56, 7.77], [0.68, 3.24, 2.9], [0.65, 5.03, 0.64], [9.38, 4.79, 2.67], [2.86, 8.82, 4.09], [7.05, 5.89, 7.02], [1.17, 3.58, 6.0], [5.56, 0.16, 3.94], [6.64, 10.49, 10.12], [5.42, 3.25, 2.58], [3.32, 4.69, 4.76], [6.11, 1.75, 6.9], [1.06, 5.98, 3.06], [0.41, 9.35, 2.62], [5.02, 3.88, 10.86], [8.66, 8.08, 7.47], [9.01, 5.75, 8.9], [6.4, 5.86, 9.73], [2.96, 6.0, 10.31], [5.89, 8.62, 3.45], [7.41, 4.47, 0.71], [9.98, 2.43, 8.66], [10.89, 8.73, 0.04], [8.25, 8.24, 10.05], [0.01, 10.57, 8.18], [6.12, 8.1, 8.69], [8.93, 7.53, 2.85], [3.32, 8.24, 7.88], [0.73, 0.23, 0.76], [1.37, 9.41, 6.25], [1.02, 4.79, 8.5], [7.86, 9.81, 1.37], [6.08, 4.2, 5.37], [8.12, 10.77, 7.88], [4.3, 6.36, 2.4], [7.76, 2.75, 3.74], [10.19, 8.53, 5.05], [3.2, 10.26, 1.78], [2.3, 9.71, 10.33], [9.39, 0.17, 10.46], [7.62, 2.0, 1.14], [9.41, 6.32, 0.46], [3.1, 1.87, 2.59], [10.09, 0.36, 5.86], [9.7, 0.57, 2.45], [5.05, 8.8, 0.25], [4.41, 10.94, 8.68], [4.51, 7.3, 5.56], [9.9, 5.49, 5.9], [1.74, 7.01, 5.89], [2.2, 7.92, 1.37], [1.99, 2.1, 10.24], [0.04, 7.61, 8.64], [6.95, 3.42, 9.08], [3.88, 10.15, 6.04], [8.68, 3.12, 6.42], [3.74, 3.11, 7.98], [7.98, 10.25, 4.17], [7.09, 5.29, 3.12], [10.33, 2.58, 0.6]], "Si": [[6.48, 4.33, 10.36], [6.39, 9.84, 4.35]], "W": [[3.25, 8.43, 6.11], [1.3, 9.46, 0.78], [9.24, 1.22, 0.89], [7.64, 6.79, 8.39], [8.25, 6.3, 1.79], [0.77, 0.06, 6.27], [6.95, 9.04, 0.06]]}}, "density": {"method": "The volume that VASP's r²SCAN+rVV10 gave after the learned potential's quench.", "known_error": "It was 4% from the measured density (root mean square) in 45 oxide glasses and dense films.", "g_per_cm3": 6.66}, "thermal_conductivity": {"method": "Calculated by the harmonic theory of Allen and Feldman, in r²SCAN+rVV10 without spin, by our plane-wave PAW DFT code. That relaxed the cell's atoms again at its volume, to 0.003 eV/Å, and found its force constants by perturbation theory, at 500 eV and Γ. They were interpolated to 4×4×4 wavevectors, with the long-ranged forces of the Born charges. A mode's diffusivity sums its couplings to the others by the heat flux, and we gave that sum's delta function a Gaussian's standard deviation of 1 meV, which is four spacings of the lower half of the modes. The modes have Bose–Einstein statistics, and the structure is frozen at every temperature. Anharmonicity, the long free paths of sound waves, any electrons' heat and a film's interfaces are left out.", "known_error": "It usually reads low, and it failed its check on films. For about 55 bulk oxide glasses at room temperature, it gave a median 0.8 of the measured value, and 0.65 to 1.1 for eight in ten. About a quarter of those were measured as diffusivities, which we multiplied by our own heat capacities. For 19 oxide and nitride films the median was 0.8 too, but that range was 0.5 to 1.6, and it predicted the changes between one laboratory's films no better than assuming none. In–Zn and In–Ga–Zn oxides read 0.45 to 0.75, and no oxide of Hf or Zr could be checked. Other temperatures are nearly unchecked, and the cold values can be much lower still, as Si₃N₄'s was at 100 K.", "cautions": ["Some of these results are doubtful; see the notes after them."], "at_300_k_w_per_m_k": 0.664, "along_x_y_and_z_at_300_k_w_per_m_k": [0.699, 0.664, 0.628], "by_temperature_w_per_m_k": {"100 K": 0.392, "150 K": 0.503, "200 K": 0.577, "250 K": 0.628, "300 K": 0.664, "400 K": 0.708, "500 K": 0.733, "600 K": 0.748}, "notes_on_the_results": {"cautions": ["In this cell, some interpolated modes away from Γ are imaginary, and are left out."]}}, "dielectric_response": {"method": "Perturbation theory in r²SCAN+rVV10 by our DFT code, on a shifted 2×2×2 mesh, with the ions' part from the harmonic modes at Γ. One soft mode can dominate that part in a cell.", "known_error": "These weren't themselves checked against measurements. In 356 oxide cells both constants were a median 2% above those of a method in VASP, whose static constant erred by about 25% against measured oxides. That one was 1.6 to 1.8 times too high for five of nine films with much La or Zr, and only 0.4 to 0.6 of the four highest measured constants, those of Nb₂O₅, SrTa₂O₆, LaLuO₃ and a bismuth borate.", "electronic_dielectric_constant": 4.17, "static_dielectric_constant": 17.9, "mean_born_charges_e": {"Ge": 3.83, "In": 3.43, "O": -2.08, "Si": 3.44, "W": 5.5}}, "run_times": ["r²SCAN+rVV10 relaxation, perturbation theory with a field and Allen–Feldman sums in our DFT code (103 atoms): 667 s on 16 vCPUs (AMD EPYC)."]}